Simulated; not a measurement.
{"formula": "LaCu4Al6", "space_group": "P-6m2", "property": "optical response and colour of a metal", "method": {"name": "r²SCAN", "program": "dft", "known_error": "In our tests on 21 metals, its reflectance near 633 nm missed the measured one by 4 percentage points in the median, but by 19 to 28 in copper, TiN and AuAl₂, and in an earlier test by 38 in VN."}, "notes": ["The spectrum is that of independent particles, without local fields or spin–orbit coupling. The free electrons' damping isn't calculated, but taken as 0.1 eV. The transitions between bands are smeared by 0.1 eV, and their lifetimes, which would smooth peaks and dips, are left out.", "A reflectance is a flat surface's at normal incidence, and the colour is that of its mirror reflection in daylight. They and ε are means over polarisations. The film is free-standing and has that mean ε, and the sunlight is AM1.5G. The sphere is far smaller than the wavelength, and a value for a range is a mean over photon energy.", "r²SCAN puts the filled d bands of Cu too high, so any transitions from them begin too low, in a true metal by some tenths of an eV. r²SCAN misplaces the f levels of La, so the transitions from or to them are unreliable.", "The lowest plasmon is taken as the first energy at which ε₁ rises through zero with an ε₂ under 2, or under 5 if that zero is sharp. The strongest peak of energy loss can lie far higher. Over 8 eV ε₁ often grazes zero, so the plasmon can be many eV wide, and another zero could have counted. Its energy hasn't been tested against measurement."], "values": {"unscreened_plasma_energy_of_free_electrons_eV": 4.39, "least_unscreened_plasma_energy_over_polarisations_eV": 3.79, "polarisation_of_plasmon_and_onset": "along c", "lowest_plasmon_eV": 15.13, "interband_onset_eV": null, "reflectance_percent": {"450 nm": 61, "550 nm": 66, "633 nm": 67, "650 nm": 67}, "permittivity_at_633_nm": {"ε1": -9.8, "ε2": 32}, "interband_ε2": {"0.5 eV": 60, "0.75 eV": 55, "1 eV": 44, "1.25 eV": 41, "1.5 eV": 44, "2 eV": 31, "3 eV": 18, "5 eV": 6.5}, "plasmonic_quality_−ε1/ε2_at_633_nm": 0.3, "colour_CIELAB": {"L*": 85, "a*": -1, "b*": 4, "C*": 4}, "sunlight_absorbed_by_an_opaque_piece_percent": 34, "daylight_through_a_10_nm_film_percent": 15, "width_of_hyperbolic_range_eV": 0.0, "absorption_of_a_small_sphere_in_water_um2_per_um3": {"400 to 700 nm": 11, "700 to 1350 nm": 3.3}, "mean_interband_ε2_from_800_to_2500_nm": 47}, "structure": {"cell": {"a": 7.043, "c": 4.05}, "sites": [["La", "1a", 0, 0, 0], ["Cu", "1c", "1/3", "2/3", 0], ["Cu", "3k", 0.7899, 0.2101, 0.5], ["Al", "3j", 0.5348, 0.4652, 0], ["Al", "3k", 0.2032, 0.7968, 0.5]], "relaxed_in": "r²SCAN", "starting_structure": "a calculated one from the Alexandria database"}, "ground_state": {"method": "r²SCAN", "program": "dft", "energy_above_hull_meV_per_atom": 13, "magnetic_order": "none"}, "notes_on_the_results": {"notes": ["The free electrons' plasma energy is 4.39 eV (3.8 across c and 5.4 along c). The plasmon is given for light polarised along c, where the crystal conducts best. That polarisation's ε₁ first rises through zero at 0.94 eV, but with an ε₂ of 41 that is too damped to count as a plasmon. The lowest zero that is sharp, or has little loss, is the plasmon at 15.13 eV.", "For light polarised along c, the ε₂ of the transitions between bands is already over 1 at 0.3 eV, the lowest energy that is looked at, so no onset is given. A clear window, in which it stays under 1 just above the plasmon, is looked for only where the plasmon lies under 5 eV.", "At 633 nm, depending on the polarisation, it reflects 68% across c and 64% along c, a contrast of 4 points.", "The absorption of a small sphere of it in water has no strong, clear peak between 0.5 and 5 eV, but rises to 78 μm² per μm³ by 5 eV. The sphere's plasmon needs ε₁ near −3.5 and a small ε₂.", "From 1.13 eV to 1.42 eV, ε₁ is negative for one polarisation and positive for another, and that is the widest of several such stretches. But to count as hyperbolic it has to be larger in size than ε₂ in both, and no such range is 0.05 eV wide. Within that stretch it comes nearest at 1.32 eV, where ε is 7.7 + 45i across c and −4.0 + 37i along c."]}, "run_times": {"this_property": ["r²SCAN single point with independent-particle optics (11 atoms, 396 k-points, 65 empty bands): 28 min on 4 vCPUs (AMD EPYC)."]}}